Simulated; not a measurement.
{"property": "formation energy and charge levels of a defect in a 2D semiconductor or insulator", "host": "monolayer h-BN (honeycomb)", "formula": "BN", "defect": "Cd on a site of B beside an adatom of H", "symbol": "Cd_B–H_ad", "series": ["Atoms on a site of B, beside an adatom of H, in monolayer h-BN, with what is put in changing", "Monolayers with Cd on the site of a cation beside H as an adatom, with the host changing"], "method": "Plane-wave PAW DFT in our DFT code, on a free-standing monolayer that repeats only in its plane, with no symmetry and no vibrations. r²SCAN+rVV10 made 97 rough relaxations in a cell of 50 sites at one k-point, from different sites, remade bonds, random moves and net spins, and from the lowest neutral shapes among 120 relaxations in a learned potential. The search had no starts from the learned potential PET-MAD. In 3,051 other cases its starts gave a neutral form over 0.1 eV (4% of a typical gap) below the other first starts' in 1.0%, and such a form of another defect in 2.4%. That test covered only neutral states. r²SCAN+rVV10 relaxed the lowest few at each charge in the main cell of 162 sites at Γ, and HSE06, which has no dispersion here, relaxed the lowest few of those, and each charge's shape at the next. r²SCAN+rVV10 also tried HSE06's lowest. rev-vdW-DF2 relaxed only r²SCAN+rVV10's lowest, or failing that HSE06's. Each of these three functionals has its own lattice, which is held. Forces were brought under 0.025 eV/Å. The charges from −2 to +2 were tried. The screened hybrid is a single point on HSE06's structure. It is r²SCAN with a share of exact exchange that follows the sheet's calculated screening, from 18% at short range to 100% at long range. Spin–orbit coupling is only in the values that name it, which are single points with any moment along the normal. Each listed charge's lowest state in the main cell was tested by our DFT code's search for lower electronic states. A charged cell is corrected to a lone defect by our own form of the dielectric-slab correction (after Komsa and others, Phys. Rev. X 4, 031044), with r²SCAN+rVV10's static polarisabilities and the far atoms' potentials.", "lab_check_and_known_error": "This kind missed its lab check for levels, sites and ionisation energies, and passed it for the type of doping. The levels were measured by tunnelling in Mo and W dichalcogenides on substrates, while these sheets are free, and are themselves uncertain by 0.1 to 0.35 eV. With spin–orbit shifts added, HSE06's one-electron levels missed 21 measured depths by 0.30 eV on average (14% of the gap, against a mark of 10%), mostly by being shallower, and ordered 87% of clearly different pairs rightly. Its charge transition levels missed 12 by 0.29 eV (15%), the screened hybrid's by 0.27 (14%), and both ordered only 55% rightly. HSE06 had the measured type of doping in 24 of 26 cases, and the site, shape or spin in 10 of 14, some of them measured on thicker crystals, and two hosts' ionisation energies missed by 3% on average. Before doubtful measurements were set aside those were 25 of 29, 10 of 15 and, for three hosts, 6%. No formation energy was checked against a measurement. In r²SCAN+rVV10, and mostly in Mo and W dichalcogenides, a cell about twice as large moved formation energies and levels by 0.02 eV on average (under 1% of the mean energy or gap), though a shallow carrier's can move by 0.2. In that functional VASP repeated 49 formation energies to 0.02 eV on average (0.7% of their mean size), and 99 levels to under 0.01 eV (0.3% of the gap). In 59 cases from across this kind, a search with three times the starts found an HSE06 state that was over 0.1 eV lower (4% of a typical gap) at 10 of 195 charges, by up to 0.85 eV, though at none in a Mo or W dichalcogenide.", "definitions": "A defect counts as named while its guests stay near their sites and no other atom leaves its own by most of a bond. Other defects of the same atoms, such as swaps, weren't searched in full. Charge transition levels are thermodynamic, between the lowest shapes and spins found at each charge, and include the weakly screened energy of charging a sheet in vacuum. Of the band gaps, only the screened hybrid's and G₀W₀'s have that energy too, so a level just beyond another method's edge (a negative depth) can be inside a free sheet's gap. The screened hybrid's depths can be a few tenths of an eV too large, as its gap is mostly wider than G₀W₀'s and lacks spin–orbit coupling. A substrate or a dielectric would narrow the gap, and make donors and acceptors shallower. A carrier spreads over the cell if its mean weight on the outer half of the atoms is over 60% of that on all. A charge that is only such a carrier isn't counted, and a method that doesn't hold a charge has no value for its levels. A defect that is positive at mid-gap acts as a donor, and one that is negative as an acceptor, while a neutral one may still be a deep trap. There two charges are given where a level lies within 0.1 eV, and a neutral defect's spread carrier counts as given up. The screening length is 2π times the in-plane polarisability. One-electron levels are Kohn–Sham eigenvalues above that method's valence band, aligned by the far atoms with no charge correction. They're among the ten bands on either side of the last filled one, less those that spread over the cell. Without spin or spin–orbit coupling each holds two electrons. HSE06's solid reservoirs have r²SCAN+rVV10's cells, which are scaled to its own minimum unless they hold layers, chains or molecules. In a limit that is rich in one of the host's elements, the monolayer sets the other's, and no further compound is considered. A method in which the monolayer is unstable against its elements has no such limits. Heights count from the bent sheet, and nearest atoms are in Å from the defect's middle, with z along the normal. Moments are Hirshfeld's. A small v is a vacancy.", "notes": ["The bottom of this sheet's conduction band is a weakly bound state near the vacuum level, so depths from it are less sure.", "Cd_B–H_ad(+1) bends or strains the whole cell, so its energy depends on the cell's size.", "Cd_B–H_ad(-1) bends or strains the whole cell, so its energy depends on the cell's size.", "Cd_B–H_ad(-2) bends or strains the whole cell, so its energy depends on the cell's size.", "At the charge +2, HSE06 didn't hold a further hole at the defect."], "host_values": {"lattice_constants_Å": {"HSE06": [2.495], "r²SCAN+rVV10": [2.499], "rev-vdW-DF2": [2.509]}, "bonds_in_HSE06_Å": {"B–N": [1.44]}, "band_gap_eV": {"HSE06": 5.67, "screened hybrid": 7.72, "r²SCAN+rVV10": 5.21, "rev-vdW-DF2": 4.36, "r²SCAN+rVV10 with spin–orbit coupling": 5.21, "G₀W₀ from r²SCAN, on HSE06's structure": 7.34}, "valence_band_from_the_vacuum_eV": {"HSE06": -6.57, "screened hybrid": -7.85, "r²SCAN+rVV10": -6.04, "rev-vdW-DF2": -5.97, "r²SCAN+rVV10 with spin–orbit coupling": -6.04}, "static_screening_length_in_r²SCAN+rVV10_Å": 8.6, "formation_energy_eV_per_formula_unit": {"HSE06": -2.67, "r²SCAN+rVV10": -2.69, "rev-vdW-DF2": -2.55}}, "formation_energy_when_neutral_eV": {"caution": "Some of these results are doubtful; see the notes after them.", "from hcp Cd, H₂ gas and α-B": {"HSE06": 6.34, "r²SCAN+rVV10": 6.31, "rev-vdW-DF2": 6.13}, "on the two limits": "They are lower bounds, since a guest's own compounds with the host's elements may form first, which can raise them by several eV.", "B-rich, with Cd from hcp Cd and H from H₂ gas": {"HSE06": 6.34, "r²SCAN+rVV10": 6.31, "rev-vdW-DF2": 6.13}, "N-rich, with Cd from hcp Cd and H from H₂ gas": {"HSE06": 3.68, "r²SCAN+rVV10": 3.62, "rev-vdW-DF2": 3.58}, "notes_on_the_results": {"caution": ["The defect bends or strains the whole cell, so its energies depend on the cell's size, and a substrate would change them."]}}, "energy_to_part_it_into_its_two_neutral_defects_eV": {"HSE06": 4.64, "r²SCAN+rVV10": 4.41, "rev-vdW-DF2": 4.38}, "charge_with_the_Fermi_level_at_mid_gap": {"HSE06": "0", "screened hybrid": "0", "r²SCAN+rVV10": "0 or -1", "rev-vdW-DF2": "0"}, "charges_stable_within_the_gap": {"HSE06": [0, -1], "screened hybrid": [1, 0, -1]}, "charge_transition_levels": [{"transition": "(+1/0)", "from_the_vacuum_eV": {"HSE06": -6.8, "screened hybrid": -6.87, "r²SCAN+rVV10": -6.45, "rev-vdW-DF2": -6.44, "r²SCAN+rVV10 with spin–orbit coupling": -6.45}, "above_the_valence_band_eV": {"HSE06": -0.23, "screened hybrid": 0.98, "r²SCAN+rVV10": -0.4, "rev-vdW-DF2": -0.47, "r²SCAN+rVV10 with spin–orbit coupling": -0.4}, "below_the_conduction_band_eV": {"HSE06": 5.9, "screened hybrid": 6.74, "r²SCAN+rVV10": 5.61, "rev-vdW-DF2": 4.83, "r²SCAN+rVV10 with spin–orbit coupling": 5.61}}, {"transition": "(0/-1)", "from_the_vacuum_eV": {"HSE06": -3.23, "screened hybrid": -3.37, "r²SCAN+rVV10": -3.34, "rev-vdW-DF2": -3.47, "r²SCAN+rVV10 with spin–orbit coupling": -3.34}, "above_the_valence_band_eV": {"HSE06": 3.34, "screened hybrid": 4.48, "r²SCAN+rVV10": 2.7, "rev-vdW-DF2": 2.5, "r²SCAN+rVV10 with spin–orbit coupling": 2.7}, "below_the_conduction_band_eV": {"HSE06": 2.33, "screened hybrid": 3.24, "r²SCAN+rVV10": 2.51, "rev-vdW-DF2": 1.86, "r²SCAN+rVV10 with spin–orbit coupling": 2.5}}, {"transition": "(-1/-2)", "caution": "Some of these results are doubtful; see the notes after them.", "from_the_vacuum_eV": {"HSE06": 0.02, "screened hybrid": 0.1, "r²SCAN+rVV10": 0.05, "rev-vdW-DF2": -0.52, "r²SCAN+rVV10 with spin–orbit coupling": 0.05}, "above_the_valence_band_eV": {"HSE06": 6.58, "screened hybrid": 7.95, "r²SCAN+rVV10": 6.09, "rev-vdW-DF2": 5.45, "r²SCAN+rVV10 with spin–orbit coupling": 6.09}, "below_the_conduction_band_eV": {"HSE06": -0.92, "screened hybrid": -0.23, "r²SCAN+rVV10": -0.89, "rev-vdW-DF2": -1.09, "r²SCAN+rVV10 with spin–orbit coupling": -0.89}, "notes_on_the_results": {"caution": ["In HSE06, the screened hybrid, r²SCAN+rVV10, rev-vdW-DF2 and r²SCAN+rVV10 with spin–orbit coupling electrons reach far into the cell's vacuum, so that state may not be bound."]}}], "agreement_of_the_methods": "HSE06, r²SCAN+rVV10 and rev-vdW-DF2 agree on the sign of the formation energy from the elements, and span 0.21 eV, or 3% of the largest. HSE06, screened hybrid, r²SCAN+rVV10 and rev-vdW-DF2 agree on its charge at mid-gap, though a level lies close to there. From the vacuum, the 4 functionals' (+1/0) levels span 0.43 eV, or 8% of HSE06's gap. From the vacuum, the 4 functionals' (0/-1) levels span 0.24 eV, or 4% of HSE06's gap. From the vacuum, the 4 functionals' (-1/-2) levels span 0.62 eV, or 11% of HSE06's gap.", "states": [{"charge": 1, "method": "HSE06", "net_spin_μB": 1, "structure": "One Cd lies 1.65 Å along the normal and 0.15 Å sideways from a site of B, with 3 N at 2.07, 2.15 and 2.37 Å. One H lies 0.60 Å along the normal and 0.60 Å sideways from a site of B, with 1 N at 1.01 Å. The sheet bends by 0.7 Å across the cell. The Cd and the H are 2.36 Å apart.", "largest_moments_μB": ["N 0.56", "N 0.11", "N 0.05"], "Bader_charges_e": ["Cd +1.21", "H +0.42"], "one_electron_levels_in_the_gap_eV": {"HSE06": ["1.51: up, empty, 76% on Cd, 17% on N, 6% on B", "5.10: up, empty, 37% on B, 35% on Cd, 27% on N", "5.34: up, empty, 45% on B, 30% on N, 24% on Cd", "5.56: up, empty, 67% on B, 27% on N, 5% on Cd", "5.65: up, empty, 47% on B, 39% on N, 9% on H, 5% on Cd", "0.64: down, empty, 80% on N, 14% on B", "1.58: down, empty, 76% on Cd, 18% on N, 6% on B", "5.10: down, empty, 36% on Cd, 35% on B, 28% on N", "5.38: down, empty, 45% on B, 31% on N, 23% on Cd", "5.56: down, empty, 67% on B, 27% on N, 5% on Cd", "5.66: down, empty, 47% on B, 41% on N, 8% on H, 5% on Cd"], "r²SCAN+rVV10 with spin–orbit coupling": ["0.07: empty", "1.29: empty", "1.34: empty", "4.85 (×2): empty", "4.95 (×2): empty", "5.16 (×2): empty"]}, "charge_correction_eV": 0.98, "nearest_atoms": ["Cd -0.09 0.06 2.19", "H 0.31 -0.16 -0.13", "N 1.09 -0.66 0.27", "N -0.21 1.73 0.96", "N -1.67 -0.78 1.00", "B 2.32 0.12 0.30", "B 1.04 -2.11 0.22", "B -1.50 -2.13 0.47", "B 1.03 2.32 0.55", "B -1.47 2.32 0.69", "B -2.79 0.11 0.68", "N 2.27 1.55 0.39", "N -0.24 -2.78 0.27", "N -2.72 1.54 0.65"]}, {"charge": 0, "method": "HSE06", "net_spin_μB": 0, "structure": "One Cd lies 1.61 Å along the normal and 0.10 Å sideways from a site of B, with 3 N at 2.07 (×2) and 2.45 Å. One H lies 0.57 Å along the normal and 0.54 Å sideways from a site of B, with 1 N at 1.01 Å. The sheet bends by 0.8 Å across the cell. The Cd and the H are 2.31 Å apart.", "Bader_charges_e": ["Cd +1.13", "H +0.43"], "one_electron_levels_in_the_gap_eV": {"HSE06": ["0.10: filled, 86% on N, 11% on B", "0.32: filled, 80% on N, 14% on B, 5% on Cd", "2.71: empty, 75% on Cd, 18% on N, 7% on B"], "r²SCAN+rVV10 with spin–orbit coupling": ["0.13 (×2): filled", "0.43 (×2): filled", "1.96 (×2): empty", "5.14 (×2): empty"]}, "nearest_atoms": ["Cd -0.10 0.06 2.24", "H 0.29 -0.16 -0.03", "N 1.13 -0.65 0.25", "N -1.62 -0.80 1.13", "N -0.12 1.81 1.14", "B 1.06 -2.09 0.30", "B 2.34 0.13 0.31", "B -1.50 -2.11 0.61", "B 1.07 2.36 0.62", "B -2.72 0.05 0.81", "B -1.41 2.33 0.82", "N -0.21 -2.78 0.41", "N 2.31 1.57 0.42", "N -2.66 1.54 0.81"]}, {"charge": -1, "method": "HSE06", "net_spin_μB": 1, "structure": "One Cd lies 1.96 Å along the normal from a site of B, with 2 N at 2.21 Å. From it, that site's other neighbours are 1 N at 2.83 Å. One H lies 0.33 Å along the normal and 0.50 Å sideways from a site of B, with 1 N at 1.02 Å. The sheet bends by 0.7 Å across the cell. The Cd and the H are 2.43 Å apart.", "largest_moments_μB": ["Cd 0.81"], "Bader_charges_e": ["Cd +0.54", "H +0.47"], "one_electron_levels_in_the_gap_eV": {"HSE06": ["0.32: up, filled, 85% on N, 13% on B", "0.40: up, filled, 80% on N, 14% on B, 6% on Cd", "1.00: up, filled, 81% on N, 13% on B", "1.49: up, filled, 78% on N, 15% on B", "2.69: up, filled, 77% on Cd, 16% on N, 6% on B", "0.33: down, filled, 85% on N, 13% on B", "0.51: down, filled, 78% on N, 15% on B, 6% on Cd", "1.04: down, filled, 81% on N, 13% on B", "1.58: down, filled, 78% on N, 15% on B, 5% on Cd", "4.57: down, empty, 75% on Cd, 16% on N, 8% on B"], "r²SCAN+rVV10 with spin–orbit coupling": ["0.33 (×2): filled", "0.44: filled", "0.53: filled", "1.06: filled", "1.09: filled", "1.62: filled", "1.71: filled", "2.32: filled", "3.85: empty"]}, "charge_correction_eV": 0.93, "nearest_atoms": ["Cd -0.22 0.13 2.53", "H 0.22 -0.13 0.15", "N 1.10 -0.64 0.15", "N -0.16 1.72 1.00", "N -1.58 -0.73 1.02", "B 2.29 0.13 0.23", "B 1.03 -2.06 0.25", "B 1.02 2.32 0.55", "B -1.51 -2.05 0.59", "B -1.42 2.30 0.73", "B -2.71 0.07 0.74", "N 2.28 1.57 0.35", "N -0.23 -2.77 0.39", "N -2.70 1.55 0.73"]}, {"charge": -2, "method": "HSE06", "net_spin_μB": 0, "structure": "One Cd lies 2.46 Å along the normal and 0.32 Å sideways from a site of B, with 2 N at 2.57 and 2.59 Å. From it, that site's other neighbours are 1 N at 3.27 Å. One H lies 0.49 Å sideways from a site of B, with 1 N at 1.03 Å. The sheet bends by 0.8 Å across the cell. The Cd and the H are 2.69 Å apart.", "Bader_charges_e": ["Cd -0.12", "H +0.52"], "one_electron_levels_in_the_gap_eV": {"HSE06": ["0.02: filled, 83% on N, 17% on B", "0.17: filled, 83% on N, 17% on B", "0.34: filled, 78% on N, 20% on B", "0.38: filled, 82% on N, 17% on B", "0.77: filled, 74% on N, 13% on B, 8% on Cd", "1.02: filled, 77% on N, 16% on B", "1.48: filled, 73% on N, 22% on B", "2.02: filled, 78% on N, 15% on B, 6% on H", "2.81: filled, 79% on N, 15% on B", "4.10: filled, 79% on Cd, 14% on N, 6% on B"], "r²SCAN+rVV10 with spin–orbit coupling": ["0.03 (×2): filled", "0.18 (×2): filled", "0.35 (×4): filled", "0.70 (×2): filled", "0.97 (×2): filled", "1.40 (×2): filled", "2.00 (×2): filled", "2.83 (×2): filled", "3.87 (×2): filled"]}, "charge_correction_eV": 3.98, "nearest_atoms": ["Cd -0.36 0.20 3.16", "H 0.36 -0.20 0.60", "N 1.25 -0.70 0.46", "N -1.42 -0.76 1.00", "N -0.04 1.64 1.06", "B 1.18 -2.10 0.43", "B 2.43 0.06 0.47", "B -1.36 -2.08 0.63", "B 1.14 2.25 0.70", "B -2.54 0.01 0.73", "B -1.26 2.23 0.76", "N -0.08 -2.83 0.48", "N 2.43 1.51 0.55", "N -2.56 1.50 0.71"], "next_states_found": [{"higher_by_eV": {"HSE06": 0.24}, "net_spin_μB": 0, "structure": "One Cd lies 1.74 Å along the normal from a site of B, with 1 H at 1.73 Å and 3 N at 2.21 Å. One H lies 3.47 Å from the sheet's middle plane, in line with a site of B along the normal, with 1 Cd at 1.73 Å. The sheet bends by 1.2 Å across the cell. The Cd and the H are 1.73 Å apart."}]}], "lowest_neutral_shapes_of_the_search": [{"method": "r²SCAN+rVV10, roughly, in the small cell", "above_the_lowest_eV": 0.0, "net_spin_μB": 0, "structure": "One Cd lies 1.60 Å along the normal and 0.16 Å sideways from a site of B, with 3 N at 2.07 (×2) and 2.44 Å. One H lies 0.63 Å along the normal and 0.54 Å sideways from a site of B, with 1 N at 1.01 Å. The sheet bends by 0.5 Å across the cell. The Cd and the H are 2.33 Å apart."}, {"method": "r²SCAN+rVV10, roughly, in the small cell", "above_the_lowest_eV": 0.63, "net_spin_μB": 2, "structure": "One Cd lies 1.93 Å along the normal and 0.17 Å sideways from a site of B, with 2 N at 2.26 Å. From it, that site's other neighbours are 1 N at 2.77 Å. One H lies 0.57 Å along the normal and 0.56 Å sideways from a site of B, with 1 N at 1.01 Å. The sheet bends by 0.3 Å across the cell. The Cd and the H are 2.60 Å apart."}, {"method": "r²SCAN+rVV10, roughly, in the small cell", "above_the_lowest_eV": 1.01, "net_spin_μB": 0, "structure": "One N lies 0.92 Å along the normal and 0.45 Å sideways from a site of N, with 1 H at 1.02 Å, 2 B at 1.53 Å and 1 Cd at 2.16 Å. One Cd lies 1.53 Å along the normal and 0.12 Å sideways from a site of B, with 3 N at 2.06 (×2) and 2.16 Å. One H lies 1.75 Å along the normal and 1.16 Å sideways from a site of N, with 1 N at 1.02 Å. The two sites are 1.44 Å apart. The sheet bends by 0.7 Å across the cell. The Cd and the H are 2.71 Å apart."}, {"method": "r²SCAN+rVV10, roughly, in the small cell", "above_the_lowest_eV": 2.01, "net_spin_μB": 0, "structure": "One Cd lies 1.46 Å along the normal from a site of B, with 3 N at 2.06 and 2.09 (×2) Å. One H lies 1.15 Å from the sheet's middle plane, in line with a site of N along the normal, with 1 N at 1.03 Å. The sheet bends by 0.8 Å across the cell. The Cd and the H are 3.95 Å apart."}], "run_times": ["r²SCAN+rVV10 single point in our DFT code (50 atoms): 9 s on 4 vCPUs (AMD EPYC).", "r²SCAN+rVV10 rough relaxations of the search, up to eight in turn, in our DFT code, 19 runs (51 atoms): 28 to 1,265 s each on 4 vCPUs (AMD EPYC 9755).", "relaxations with a learned potential, and not DFT (51 atoms): 3 s on one shared H100.", "r²SCAN+rVV10 single point in our DFT code, 6 runs (162 to 163 atoms): 28 to 138 s each on 16 vCPUs (AMD EPYC, AMD EPYC 9755, Intel Xeon 6975P-C).", "r²SCAN+rVV10 relaxation in our DFT code, 11 runs (163 atoms): 158 to 1,343 s each on 16 vCPUs (AMD EPYC 9755, Intel Xeon 6975P-C).", "HSE06 single point in our DFT code (162 atoms): 16 s on one H200.", "HSE06 relaxation in our DFT code, 10 runs (163 atoms): 15 to 45 s each on one H100.", "HSE06 search for a lower electronic state in our DFT code, 4 runs (163 atoms): 33 to 40 s each on one H100.", "r²SCAN+rVV10 search for a lower electronic state in our DFT code, 4 runs (163 atoms): 170 to 362 s each on 16 vCPUs (AMD EPYC 9755, Intel Xeon 6975P-C).", "screened hybrid single point in our DFT code (162 atoms): 33 s on one H200.", "screened hybrid single point with a search for a lower electronic state in our DFT code, 4 runs (163 atoms): 42 to 84 s each on one H100.", "rev-vdW-DF2 single point in our DFT code (162 atoms): 27 s on 16 vCPUs (AMD EPYC).", "rev-vdW-DF2 relaxation with a search for a lower electronic state in our DFT code, 4 runs (163 atoms): 192 to 614 s each on 16 vCPUs (AMD EPYC 9755, Intel Xeon 6975P-C).", "r²SCAN+rVV10 spin–orbit single point in our DFT code (162 atoms): 14 s on one H200.", "r²SCAN+rVV10 spin–orbit single point with a search for a lower electronic state in our DFT code, 4 runs (163 atoms): 15 to 27 s each on one H100."]}